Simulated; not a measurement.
{"formula": "C8H8O2", "space_group": "P-1", "property": "orbital make-up of the electronic states", "method": {"name": "r²SCAN+rVV10, with Löwdin's projections of the states", "program": "our DFT code", "known_error": "In our tests on 61 crystals, our DFT code and VASP agreed within 0.05 eV on a centre and 1 point on a share nine times in ten, but another choice of orbitals often changes a share by 10 to 60% of itself, and typically moves a centre by 0.1 eV, or by 0.3 for an early metal's d and 0.7 for a metal's p."}, "notes": ["Our DFT code projects the states on free atoms' orbitals, made orthogonal by Löwdin's method, and our own script averages over energy, so counts and shares are approximate.", "A shell's centre is the mean energy of the middle 80% of its filled states, over all its element's atoms, and its marks are the means around their 10% and 90% points. Its count includes its share of the bonds, so a formally empty shell has one too.", "What a shell has below the lowest energy that is counted, as in the 2s bands of N, O and F, is left out, so its count can be short.", "Energies are from the valence-band top, and states are counted down to −12 eV. A shell may have gaps between its marks, so its centre is a mean and needn't be a level. Weight in a distant band can pull a mark far out, and the centre too.", "The shares of the highest filled and the lowest empty state are means over any states that are degenerate with them. Those within 0.3 eV can differ, since a flatter band nearby can outweigh that state.", "The rest of the states lies in shells that aren't named, such as most elements' outer s, or in no orbital, as between the atoms.", "The remaining notes are on the crystal's structure and ground state.", "In a crystal of molecules, the gap in r²SCAN+rVV10 was typically 35 to 45% narrower than by G₀W₀ in our tests."], "values": {"filled_shells": {"C 2p": {"electrons_per_atom": 2.7, "centre_eV": -4.31, "lower_mark_eV": -8.7, "upper_mark_eV": -0.6}, "H 1s": {"electrons_per_atom": 0.7, "centre_eV": -5.18, "lower_mark_eV": -9.7, "upper_mark_eV": -2.5}, "O 2p": {"electrons_per_atom": 4.6, "centre_eV": -4.09, "lower_mark_eV": -8.5, "upper_mark_eV": -1.3}}, "shares_within_0.3_eV_of_the_valence_band_top_percent": {"C 2p": 96, "O 2p": 2, "H 1s": 2}, "shares_within_0.3_eV_of_the_conduction_band_bottom_percent": {"C 2p": 74, "O 2p": 19, "H 1s": 3, "the rest": 4}, "shares_of_the_highest_filled_state_percent": {"C 2p": 98, "O 2p": 1, "H 1s": 1}, "shares_of_the_lowest_empty_state_percent": {"C 2p": 74, "O 2p": 19, "H 1s": 3, "the rest": 4}}, "structure": {"cell": {"a": 7.12, "b": 7.224, "c": 7.805, "alpha": 95.94, "beta": 108.78, "gamma": 118.36}, "sites": [["C", "2i", 0.0841, 0.3862, 0.1583], ["C", "2i", 0.1653, 0.3133, 0.3244], ["C", "2i", 0.1892, 0.1326, 0.2985], ["C", "2i", 0.2185, 0.4235, 0.5076], ["C", "2i", 0.2634, 0.063, 0.4506], ["C", "2i", 0.2909, 0.3539, 0.6604], ["C", "2i", 0.3139, 0.1728, 0.6329], ["C", "2i", 0.3912, 0.0958, 0.7923], ["H", "2i", 0.105, 0.7287, 0.9301], ["H", "2i", 0.1141, 0.5494, 0.2047], ["H", "2i", 0.1515, 0.0476, 0.1574], ["H", "2i", 0.1747, 0.3908, 0.0678], ["H", "2i", 0.2072, 0.5678, 0.5313], ["H", "2i", 0.2838, 0.9242, 0.4305], ["H", "2i", 0.3332, 0.441, 0.8021], ["H", "2i", 0.4821, 0.1405, 0.0595], ["O", "2i", 0.4249, 0.9435, 0.7734], ["O", "2i", 0.4242, 0.2017, 0.9581]], "relaxed_in": "r²SCAN+rVV10", "starting_structure": "a measured one from the Crystallography Open Database"}, "ground_state": {"method": "r²SCAN+rVV10", "program": "our DFT code", "energy_above_hull_meV_per_atom": 134, "magnetic_order": "none"}, "notes_on_the_results": {"notes": ["The remaining notes are on the crystal's structure and ground state.", "Its volume ends 6% smaller than in the measured structure from which it began. The calculation leaves out thermal and zero-point expansion."]}, "run_times": {"this_property": ["Our DFT code, r²SCAN+rVV10 single point with density of states (36 atoms, 80 k-points, 720-point k-mesh for the density of states): 1.7 min on 16 vCPUs (Intel Xeon)."]}}